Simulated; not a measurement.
{"material": "AlN with Lu on 16.7% of the cation sites, as a (0001) film at +1% biaxial strain", "wanted": "its permittivity, stiffness and piezoelectric constants", "series": ["AlN with 8 X on cation sites, in a cell of 48 formula units, as a film at +1% strain: the element X changes", "AlN with n Lu on cation sites, in a cell of 48 formula units, as a film at +1% strain: the number n changes", "AlN with 8 Lu on cation sites, in a cell of 48 formula units, as a film: the strain changes"], "method": "Plane-wave PAW DFT in our DFT code, at 0 K, in a neutral periodic cell of 48 formula units, Al40Lu8N48, with a smooth cutoff centred at 570 eV (510 in HSE06). Structures were searched with the learned potential PET-MAD, and relaxed on the forces of r²SCAN+rVV10. The cations are in one fixed quasi-random arrangement. The film is a bulk cell with no surfaces, whose plane is held at this strain from the same composition's stress-free wurtzite phase (positive is tensile). Its height is free. Values in r²SCAN, PBEsol and LDA are each relaxed again in that functional, on its own lattice. Gaps are between the last filled and the first empty level on four k-points that include Γ, after a search for lower electronic states, and HSE06's are on the r²SCAN+rVV10 structures. Optical permittivities and Born charges are by perturbation theory, on k-points that our DFT code refines. The ions' harmonic response, the stiffness and the Berry phases are by finite differences on the k-point (¼, ¼, ¼).", "definitions": "Permittivities are relative and at fixed strain, stiffnesses are at fixed field, and piezoelectric constants are the proper ones. All are those of one domain, with no part from moving walls, hopping defects or a change of phase. Axis 3 is c, from a cation to the anion that it bonds along c, and the tensors are averaged about it. d33f = e33/C33 and e31f = e31 − e33·C13/C33 are a clamped film's, kt² = e33²/(e33² + ε₀·ε33·C33), and the sound speed is the longitudinal one at open circuit. Stiffnesses are the slopes of the stress in the strained state, and C13 is that of σ3. The effective polar frequency is that at which one vibration with all the Born charges' strength would give the ions' part of the permittivity. The shifts are means along axis 3, for a field or a strain along it, and linearity is tested only there. Coordinations are Hoppe's effective ones.", "known_errors": ["Mean errors of r²SCAN+rVV10 against measurements at room temperature, with marks that were set beforehand: undoped wurtzites' stiffness, 5% on 15 values (mark 10%); undoped wurtzites' piezoelectric constants, 17% on 6 values (mark 20%); undoped wurtzites' static permittivity, 8% on 5 values (mark 15%); AlScN's stiffness, 5% on 14 values (mark 10%) and 8% on 6 changes with doping (mark 50%); AlScN's piezoelectric constants e, 10% on 11 values (mark 20%) and 22% on 2 changes with doping (mark 50%); AlScN's piezoelectric constants d, 13% on 7 values (mark 30%); d33 in wurtzite alloys other than AlScN, 57% on 4 values (mark 30%), which misses; their gain in d33, 37% on 6 changes with doping (mark 50%); AlN alloys' coupling, 36% on 7 values (mark 30%) and 65% on 2 changes with doping (mark 50%), which misses; AlN alloys' sound speed, 6% on 5 values (mark 7%) and 20% on 3 changes with doping (mark 50%); AlN alloys' static permittivity, 19% on 8 values (mark 20%); wurtzites' optical permittivity, 12% on 11 values (mark 10%) and 37% on 5 changes with doping (mark 50%), which misses.", "For AlN and its alloys alone, the sizes were off by these amounts: static permittivity −35 to +15% (9 values); constants e −13 to +24% (14 values); constants d −22 to +28% (9 values); coupling −4 to +94% (7 values); stiffness −16 to +14% (19 values); optical permittivity −6 to −3% (3 values).", "Most alloys' measured values are films' or resonators', and laboratories differ by up to about half, so that error may not all be the method's. Strained films, GaN's piezoelectric constants and hosts other than AlN, GaN and ZnO weren't checked against measurements.", "Against denser k-meshes, in three alloys, the semilocal permittivities, stiffnesses and e33 moved by 0.2% at most, and the shears' e by under 2%.", "In 8 polar cells VASP, along our DFT code's patterns of shifts, differed on average by 12.6% in the ions' part of ε33, 1.2% in e33 and 0.3% in C33.", "In 12 nitride alloys, the standard deviation between two or three quasi-random arrangements was 0 to 8% in e33, 1 to 12% in d33f and 0 to 5% in ε33."], "phases": {"wurtzite": {"static_permittivity_33": {"r²SCAN+rVV10": 11.08, "r²SCAN": 11.1, "PBEsol": 11.85, "LDA": 11.57}, "static_permittivity_11": {"r²SCAN+rVV10": 8.74, "r²SCAN": 8.77, "PBEsol": 9.26, "LDA": 9.06}, "optical_permittivity_33": {"r²SCAN+rVV10": 4.82, "r²SCAN": 4.8, "PBEsol": 5.28, "LDA": 5.19}, "optical_permittivity_11": {"r²SCAN+rVV10": 4.65, "r²SCAN": 4.63, "PBEsol": 5.06, "LDA": 4.98}, "e33_C_per_m2": {"r²SCAN+rVV10": 2.09, "r²SCAN": 2.04, "PBEsol": 2.2, "LDA": 2.29}, "e31_C_per_m2": {"r²SCAN+rVV10": -0.66, "r²SCAN": -0.63, "PBEsol": -0.69, "LDA": -0.73}, "e15_C_per_m2": {"r²SCAN+rVV10": -0.25, "r²SCAN": -0.23, "PBEsol": -0.26, "LDA": -0.28}, "d33f_pm_per_V": {"r²SCAN+rVV10": 7.78, "r²SCAN": 7.56, "PBEsol": 9.03, "LDA": 9.01}, "e31f_C_per_m2": {"r²SCAN+rVV10": -1.59, "r²SCAN": -1.52, "PBEsol": -1.76, "LDA": -1.86}, "thickness_coupling_kt2_percent": {"r²SCAN+rVV10": 14.2, "r²SCAN": 13.5, "PBEsol": 15.9, "LDA": 16.8}, "C33_GPa": {"r²SCAN+rVV10": 269, "r²SCAN": 269, "PBEsol": 244, "LDA": 254}, "C11_GPa": {"r²SCAN+rVV10": 322, "r²SCAN": 321, "PBEsol": 302, "LDA": 318}, "C12_GPa": {"r²SCAN+rVV10": 132, "r²SCAN": 128, "PBEsol": 128, "LDA": 137}, "C13_GPa": {"r²SCAN+rVV10": 119, "r²SCAN": 117, "PBEsol": 118, "LDA": 125}, "C44_GPa": {"r²SCAN+rVV10": 109, "r²SCAN": 109, "PBEsol": 101, "LDA": 105}, "sound_speed_along_c_km_per_s": {"r²SCAN+rVV10": 8.09, "r²SCAN": 8.08, "PBEsol": 7.79, "LDA": 7.9}, "gap_eV": {"r²SCAN+rVV10": 4.04, "r²SCAN": 4.05, "PBEsol": 3.38, "LDA": 3.62, "HSE06": 4.78}, "lattice_constants_A": {"r²SCAN+rVV10": [3.239, 5.004], "r²SCAN": [3.243, 5.014], "PBEsol": [3.246, 5.002], "LDA": [3.22, 4.957]}, "what_explains_them_in_r²SCAN+rVV10": {"c_over_a": 1.545, "mean_u": 0.3904, "least_and_most_buckling_of_a_column_A": [0.24, 0.64], "volume_per_cation_site_A3": 22.73, "density_g_per_cm3": 4.796, "by_element": {"Al": {"coordination": 4.0, "bond_A": 1.912, "bader_charge_e": 2.49, "born_charge_11_33_e": [2.59, 2.73], "shift_against_N_pm_per_MV_per_cm": 0.25, "shift_against_N_pm_per_percent_of_strain": 1.0}, "Lu": {"coordination": 4.0, "bond_A": 2.161, "bader_charge_e": 1.94, "born_charge_11_33_e": [2.83, 3.21], "shift_against_N_pm_per_MV_per_cm": 0.41, "shift_against_N_pm_per_percent_of_strain": 2.44}, "N": {"coordination": 3.8, "bond_A": 1.931, "bader_charge_e": -2.4, "born_charge_11_33_e": [-2.63, -2.81]}}, "mean_stress_in_the_plane_GPa": 3.6, "effective_polar_frequency_11_33_per_cm": [612, 528], "ions'_part_of_the_permittivity_33": {"linear": 6.25, "between fields of ±1 MV/cm": 6.25}, "with_the_ions_clamped": {"e33_C_per_m2": -0.41, "C33_GPa": 401}, "ions'_part_of_e33_C_per_m2": {"linear": 2.51, "between strains of ±0.5%": 2.51}}}}, "changes": {"from": "AlN with Lu on 16.7% of the cation sites, as a (0001) film at 0% biaxial strain", "the wurtzite phase's static permittivity along c": {"r²SCAN+rVV10": 0.4, "r²SCAN": 0.38, "PBEsol": 0.47, "LDA": 0.46, "methods_agree_on_the_sign": "yes"}, "the wurtzite phase's e33, in C/m²": {"r²SCAN+rVV10": 0.24, "r²SCAN": 0.24, "PBEsol": 0.27, "LDA": 0.28, "methods_agree_on_the_sign": "yes"}, "the wurtzite phase's d33 with its plane clamped, in pm/V": {"r²SCAN+rVV10": 1.41, "r²SCAN": 1.38, "PBEsol": 1.77, "LDA": 1.76, "methods_agree_on_the_sign": "yes"}, "the wurtzite phase's thickness coupling kt², in %": {"r²SCAN+rVV10": 3.1, "r²SCAN": 3.0, "PBEsol": 3.7, "LDA": 3.9, "methods_agree_on_the_sign": "yes"}, "the wurtzite phase's C33, in GPa": {"r²SCAN+rVV10": -22, "r²SCAN": -22, "PBEsol": -22, "LDA": -23, "methods_agree_on_the_sign": "yes"}}, "r²SCAN+rVV10_structure_of_the_wurtzite_phase": {"cell_A": [[9.717, 0.0, 0.0], [0.0, 11.221, 0.0], [0.0, 0.0, 10.007]], "fractional_positions": {"Al": "0.0025 0.0007 0.0006; 0.1630 0.2471 0.9990; 0.9980 0.1621 0.2499; 0.1604 0.4086 0.2477; 0.9934 0.0004 0.5016; 0.1570 0.2504 0.5001; 0.9976 0.1663 0.7501; 0.1607 0.4101 0.7537; 0.0081 0.5041 0.9966; 0.1581 0.7552 0.0025; 0.0037 0.6736 0.2511; 0.1563 0.9227 0.2482; 0.9947 0.4991 0.5069; 0.1543 0.7570 0.5025; 0.9960 0.6681 0.7503; 0.1582 0.9217 0.7545; 0.3283 0.9994 0.0034; 0.4995 0.2507 0.0052; 0.3293 0.1733 0.2464; 0.5062 0.4023 0.2521; 0.5053 0.2436 0.4964; 0.3295 0.1600 0.7536; 0.3303 0.4901 0.0125; 0.4978 0.7534 0.9983; 0.5054 0.9251 0.2539; 0.5102 0.7548 0.5085; 0.4987 0.9194 0.7502; 0.8343 0.2501 0.9959; 0.6704 0.1606 0.2552; 0.6748 0.9978 0.5042; 0.8339 0.2497 0.5055; 0.6685 0.1654 0.7458; 0.8398 0.4186 0.7548; 0.6640 0.4988 0.9977; 0.8445 0.7507 0.9983; 0.8393 0.9197 0.2545; 0.6772 0.5006 0.5098; 0.8353 0.7497 0.5060; 0.6763 0.6724 0.7541; 0.8414 0.9147 0.7481", "Lu": "0.3304 0.0026 0.4885; 0.5033 0.4062 0.7442; 0.3284 0.6722 0.2368; 0.3286 0.4937 0.4796; 0.3276 0.6708 0.7480; 0.6691 0.0009 0.9902; 0.8413 0.4136 0.2431; 0.6695 0.6718 0.2438", "N": "0.9978 0.0040 0.1908; 0.1589 0.2463 0.1889; 0.9954 0.1638 0.4432; 0.1358 0.4061 0.4349; 0.9980 0.0048 0.6919; 0.1634 0.2456 0.6940; 0.9985 0.1654 0.9404; 0.1666 0.4119 0.9453; 0.0235 0.5153 0.1839; 0.1484 0.7670 0.1883; 0.9974 0.6635 0.4442; 0.1424 0.9131 0.4357; 0.0023 0.5006 0.6989; 0.1429 0.7639 0.6912; 0.0033 0.6657 0.9391; 0.1652 0.9193 0.9460; 0.3307 0.0045 0.2035; 0.5041 0.2399 0.1953; 0.3291 0.1914 0.4343; 0.5269 0.4061 0.4479; 0.3270 0.9962 0.7045; 0.4969 0.2217 0.6833; 0.3324 0.1664 0.9472; 0.4950 0.4155 0.9584; 0.3345 0.4745 0.2098; 0.5005 0.7749 0.1821; 0.3325 0.6894 0.4628; 0.5211 0.9123 0.4431; 0.3154 0.4884 0.6921; 0.5198 0.7591 0.6969; 0.3284 0.6611 0.9744; 0.4801 0.9111 0.9373; 0.6718 0.9997 0.2062; 0.8329 0.2300 0.1853; 0.6723 0.1624 0.4469; 0.8342 0.4152 0.4598; 0.6724 0.9986 0.7025; 0.8336 0.2519 0.6964; 0.6647 0.1877 0.9332; 0.8386 0.4191 0.9510; 0.6516 0.4904 0.1837; 0.8528 0.7618 0.1872; 0.6700 0.6647 0.4598; 0.8347 0.9139 0.4475; 0.6859 0.5100 0.7005; 0.8369 0.7518 0.6953; 0.6695 0.6694 0.9504; 0.8549 0.9084 0.9355"}}, "run_times": ["one phase's search with PET-MAD, and its r²SCAN+rVV10 relaxations in our DFT code (96 atoms): 242 s on 4 vCPUs (AMD EPYC).", "one phase's search with PET-MAD, and its r²SCAN+rVV10 relaxations in our DFT code (96 atoms): 133 s on 8 vCPUs (AMD EPYC).", "one phase's r²SCAN+rVV10 relaxations in our DFT code as a clamped film, with starts and steps from PET-MAD (96 atoms): 100 s on 8 vCPUs (Intel Xeon).", "r²SCAN+rVV10 relaxations and responses to fields and strains, for 1 phase, in our DFT code (96 atoms): 788 s on 16 vCPUs (AMD EPYC).", "the phases relaxed again in r²SCAN, in our DFT code, with steps from PET-MAD (96 atoms): 175 s on 8 vCPUs (Intel Xeon).", "r²SCAN relaxations and responses to fields and strains, for 1 phase, in our DFT code (96 atoms): 697 s on 16 vCPUs (Intel Xeon 6975P-C).", "the phases relaxed again in PBEsol, in our DFT code, with steps from PET-MAD (96 atoms): 62 s on 8 vCPUs (Intel Xeon).", "PBEsol relaxations and responses to fields and strains, for 1 phase, in our DFT code (96 atoms): 336 s on 16 vCPUs (AMD EPYC).", "the phases relaxed again in LDA, in our DFT code, with steps from PET-MAD (96 atoms): 144 s on 8 vCPUs (Intel Xeon).", "LDA relaxations and responses to fields and strains, for 1 phase, in our DFT code (96 atoms): 451 s on 16 vCPUs (Intel Xeon).", "HSE06 single points in our DFT code, with a search for lower electronic states (96 atoms): 261 s on 16 vCPUs (AMD EPYC)."]}